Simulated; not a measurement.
{"formula": "Cs2LiAlBr6", "space_group": "Fm-3m", "property": "electric field gradients and quadrupole couplings", "method": {"name": "r²SCAN+rVV10", "program": "dft", "known_error": "In our tests on 74 crystals, 83 quadrupole couplings of various elements lay typically 10% from the measured ones, and within 25% four times in five, though small ones can be far off."}, "notes": ["The gradients are for atoms at rest. Vzz is the tensor's principal value of largest size. A coupling is the size of eQVzz/h, for the isotope's tabulated quadrupole moment Q (Stone, IAEA, INDC(NDS)-0833, 2021).", "The remaining notes are on the crystal's structure and ground state.", "The gap of a halide in r²SCAN+rVV10 is typically 25 to 35% too narrow, by our tests."], "structure": {"cell": {"a": 10.577}, "sites": [["Cs", "8c", 0.25, 0.25, 0.25], ["Li", "4a", 0, 0, 0], ["Al", "4b", 0.5, 0.5, 0.5], ["Br", "24e", 0.2618, 0, 0]], "relaxed_in": "r²SCAN+rVV10", "starting_structure": "a calculated one from the Alexandria database"}, "values": {"sites": {"Cs": {"Vzz_1e21_V_per_m2": 0.0}, "Li": {"Vzz_1e21_V_per_m2": 0.0}, "Al": {"Vzz_1e21_V_per_m2": 0.0}, "Br": {"Vzz_1e21_V_per_m2": 27.4, "asymmetry": 0.0, "Vzz_axis": "along ⟨100⟩ (along its bonds to Al and Li)", "isotope": "79Br", "quadrupole_coupling_size_MHz": 204, "highest_NQR_line_MHz": 102}}}, "ground_state": {"method": "r²SCAN+rVV10", "program": "dft", "energy_above_hull_meV_per_atom": 31, "magnetic_order": "none"}, "notes_on_the_results": {"notes": ["Among the atoms of Br, Vzz lies along 3 different directions.", "By Löwdin's projections, Br's p orbital along the axis of Vzz holds 1.67 electrons, and the two across it 1.87 each on average. These counts move charge from anions to cations, so they compare only between sites with like neighbours, and to about 0.03 electron. In our tests an imbalance of under 0.2 electron followed the gradient poorly."]}, "run_times": {"this_property": ["r²SCAN+rVV10 single point with electric field gradients (10 atoms, 5×5×5 k-mesh): 9 s on 4 vCPUs (Intel Xeon).", "r²SCAN+rVV10 single point (10 atoms, 5×5×5 k-mesh): 10 s on 4 vCPUs (Intel Xeon).", "Together these used 76 vCPU-seconds."]}}